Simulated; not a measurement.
{"formula": "Y3Ag4Si4", "space_group": "Immm", "property": "electric field gradients and quadrupole couplings", "method": {"name": "r²SCAN", "program": "dft", "known_error": "In our tests on 74 crystals, 83 quadrupole couplings of various elements lay typically 10% from the measured ones, and within 25% four times in five, though small ones can be far off."}, "notes": ["The gradients are for atoms at rest. Vzz is the tensor's principal value of largest size. A site's number counts its element's sites in the structure's order."], "caution": "Some of these results are doubtful; see the notes after them.", "values": {"sites": {"Y1": {"Vzz_1e21_V_per_m2": 4.15, "asymmetry": 0.5}, "Y2": {"Vzz_1e21_V_per_m2": 3.4, "asymmetry": 0.33}, "Ag": {"Vzz_1e21_V_per_m2": -3.83, "asymmetry": 0.26, "Vzz_axis": "at 36° to its shortest bond (to Si)"}, "Si1": {"Vzz_1e21_V_per_m2": 2.34, "asymmetry": 0.55}, "Si2": {"Vzz_1e21_V_per_m2": 3.09, "asymmetry": 0.87}}}, "structure": {"cell": {"a": 4.271, "b": 6.986, "c": 14.18}, "sites": [["Y", "2a", 0, 0, 0], ["Y", "4j", 0.5, 0, 0.3737], ["Ag", "8l", 0, 0.3026, 0.3312], ["Si", "4h", 0, 0.175, 0.5], ["Si", "4i", 0, 0, 0.2159]], "relaxed_in": "r²SCAN", "starting_structure": "a calculated one, made by putting other elements into a structure from the Materials Project or the Crystallography Open Database and relaxing it with the learned potential PET-OMat"}, "ground_state": {"method": "r²SCAN", "program": "dft", "energy_above_hull_meV_per_atom": 4, "magnetic_order": "none"}, "notes_on_the_results": {"notes": ["By Löwdin's projections, Ag's d orbitals hold 9.72 electrons, and dxy + dx²−y² − (dxz + dyz)/2 − dz² is +0.02, with z along the axis of Vzz. These counts move charge from anions to cations, so they compare only between sites with like neighbours, and to about 0.03 electron. A positive imbalance makes Vzz more positive, but uneven p orbitals, which aren't counted, often outweigh it.", "At Y1, Y2, Si1 and Si2, a coarser mesh of k-points may change the gradient by up to a quarter, or by 0.04 × 10²¹ V/m² where it is small.", "Where the asymmetry is near 1, Vzz's sign and axis say little."]}, "run_times": {"this_property": ["r²SCAN single point with electric field gradients (11 atoms, 960 k-points): 11 s on 16 vCPUs (AMD EPYC).", "r²SCAN single point with electric field gradients (11 atoms, 432 k-points): 20 s on 4 vCPUs (AMD EPYC).", "r²SCAN single point (11 atoms, 432 k-points): 31 s on 4 vCPUs (AMD EPYC).", "Together these used 6.3 vCPU-minutes."]}}